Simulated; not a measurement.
{"material": "amorphous Si₆₄B₃₆ oxide", "nominal_atomic_percent": {"B": 12.77, "O": 64.54, "Si": 22.7}, "how_its_cells_were_made": "The learned potential PET-MAD-S 1.6 cooled 6 melts of about 100 atoms (starting temperature 4200 to 4500 K) at 120 K/ps, with its pressure corrected to DFT's, to 45% of their starting temperature, and then to 300 K in a few ps. VASP, in r²SCAN+rVV10 without spin, then relaxed each glass's atoms and volume at 0 K. Springs kept the hot anions from pairing. So fast a quench leaves more disorder than a real glass has, and the composition may really crystallise or unmix.", "caution": "Some of these results are doubtful; see the notes after them.", "cell": "Number 1 of 6. One cell's values scatter about the glass's.", "atoms_in_the_cell": {"B": 12, "O": 62, "Si": 22}, "structure": {"method": "A learned potential's quench, last relaxed in r²SCAN+rVV10 by our DFT code.", "cubic_cell_side_angstrom": 11.216, "positions_angstrom": {"B": [[8.59, 8.57, 9.73], [7.57, 2.62, 3.61], [8.15, 10.57, 8.46], [4.98, 3.77, 1.51], [1.26, 0.05, 10.7], [2.83, 8.27, 6.43], [8.27, 6.15, 9.18], [0.56, 2.23, 6.14], [8.57, 10.7, 10.79], [10.55, 7.67, 3.0], [5.49, 2.71, 7.91], [4.85, 1.44, 1.52]], "O": [[7.62, 6.39, 7.98], [0.1, 11.14, 3.29], [1.93, 2.22, 6.1], [3.03, 8.07, 2.87], [10.49, 4.92, 4.86], [8.8, 7.22, 9.85], [5.24, 0.6, 2.53], [10.14, 7.34, 1.73], [7.65, 6.58, 0.9], [5.63, 9.86, 6.9], [3.32, 7.05, 6.82], [3.32, 5.34, 9.46], [9.85, 5.38, 7.35], [10.74, 3.45, 9.89], [1.93, 3.26, 8.79], [3.61, 1.34, 0.91], [9.86, 5.08, 0.54], [1.64, 1.97, 2.5], [11.01, 1.26, 5.56], [8.58, 2.82, 0.07], [1.91, 11.03, 5.21], [2.64, 5.94, 4.54], [1.72, 3.13, 0.16], [3.18, 6.72, 0.59], [9.62, 8.24, 3.81], [0.88, 1.12, 9.91], [8.41, 4.87, 9.63], [5.72, 4.89, 1.48], [8.37, 0.11, 9.58], [3.98, 1.42, 4.63], [0.95, 0.0, 0.82], [11.14, 3.24, 6.77], [6.34, 0.17, 4.94], [8.47, 3.32, 4.34], [5.59, 2.57, 1.22], [10.43, 1.83, 1.63], [7.96, 1.9, 2.52], [4.58, 3.14, 8.76], [3.37, 7.97, 9.58], [7.9, 9.45, 5.34], [3.74, 0.56, 7.08], [8.6, 0.2, 0.72], [7.83, 11.16, 7.29], [4.38, 10.33, 9.25], [8.77, 5.44, 2.89], [5.36, 7.52, 1.78], [3.8, 9.29, 0.56], [10.6, 9.93, 5.53], [6.25, 2.59, 4.0], [6.32, 2.31, 7.12], [1.11, 5.63, 6.63], [3.06, 9.35, 7.19], [8.74, 9.34, 10.86], [9.47, 7.72, 6.42], [2.09, 8.37, 5.29], [1.92, 10.22, 10.13], [8.05, 5.74, 5.4], [3.42, 4.5, 6.89], [5.45, 6.48, 10.59], [8.25, 9.18, 8.55], [3.64, 3.77, 1.84], [0.59, 7.35, 3.41]], "Si": [[0.31, 11.09, 4.9], [6.07, 6.36, 0.89], [6.92, 10.48, 6.12], [4.25, 10.33, 7.62], [3.36, 9.47, 10.21], [2.63, 2.58, 1.36], [2.9, 0.98, 5.75], [8.93, 4.85, 4.36], [9.1, 6.14, 1.48], [0.46, 0.92, 2.07], [3.82, 7.94, 1.49], [8.86, 1.72, 1.22], [9.4, 8.86, 5.28], [2.65, 5.73, 6.16], [5.46, 1.18, 4.05], [0.97, 2.74, 9.99], [2.08, 7.4, 3.99], [8.68, 6.36, 6.76], [3.83, 6.6, 10.3], [3.27, 4.08, 8.46], [9.4, 4.04, 10.61], [10.99, 4.78, 6.4]]}}, "density": {"method": "The volume that VASP's r²SCAN+rVV10 gave after the learned potential's quench.", "known_error": "It was 4% from the measured density (root mean square) in 45 oxide glasses and dense films.", "g_per_cm3": 2.05}, "thermal_conductivity": {"method": "Calculated by the harmonic theory of Allen and Feldman, in r²SCAN+rVV10 without spin, by our plane-wave PAW DFT code. That relaxed the cell's atoms again at its volume, to 0.003 eV/Å, and found its force constants by perturbation theory, at 500 eV and Γ. They were interpolated to 4×4×4 wavevectors, with the long-ranged forces of the Born charges. A mode's diffusivity sums its couplings to the others by the heat flux, and we gave that sum's delta function a Gaussian's standard deviation of 1.7 meV, which is four spacings of the lower half of the modes. The modes have Bose–Einstein statistics, and the structure is frozen at every temperature. Anharmonicity, the long free paths of sound waves, any electrons' heat and a film's interfaces are left out.", "known_error": "It usually reads low, and it failed its check on films. For about 55 bulk oxide glasses at room temperature, it gave a median 0.8 of the measured value, and 0.65 to 1.1 for eight in ten. About a quarter of those were measured as diffusivities, which we multiplied by our own heat capacities. For 19 oxide and nitride films the median was 0.8 too, but that range was 0.5 to 1.6, and it predicted the changes between one laboratory's films no better than assuming none. In–Zn and In–Ga–Zn oxides read 0.45 to 0.75, and no oxide of Hf or Zr could be checked. Other temperatures are nearly unchecked, and the cold values can be much lower still, as Si₃N₄'s was at 100 K.", "at_300_k_w_per_m_k": 0.755, "along_x_y_and_z_at_300_k_w_per_m_k": [0.745, 0.788, 0.733], "by_temperature_w_per_m_k": {"100 K": 0.394, "150 K": 0.527, "200 K": 0.624, "250 K": 0.698, "300 K": 0.755, "400 K": 0.838, "500 K": 0.892, "600 K": 0.929}}, "dielectric_response": {"method": "Perturbation theory in r²SCAN+rVV10 by our DFT code, on a shifted 2×2×2 mesh, with the ions' part from the harmonic modes at Γ. One soft mode can dominate that part in a cell.", "known_error": "These weren't themselves checked against measurements. In 356 oxide cells both constants were a median 2% above those of a method in VASP, whose static constant erred by about 25% against measured oxides. That one was 1.6 to 1.8 times too high for five of nine films with much La or Zr, and only 0.4 to 0.6 of the four highest measured constants, those of Nb₂O₅, SrTa₂O₆, LaLuO₃ and a bismuth borate.", "electronic_dielectric_constant": 2.1, "static_dielectric_constant": 3.58, "mean_born_charges_e": {"B": 2.1, "O": -1.54, "Si": 3.19}}, "notes_on_the_results": {"caution": ["In this cell, as last relaxed in r²SCAN+rVV10 by our DFT code, boron has only two neighbours within 2 Å at 1 of 12 sites. The learned potential's fast quench often leaves such atoms, which a real glass needn't have. In r²SCAN+rVV10, cells with them typically have a harmonic mode at 1,800 to 2,100 cm⁻¹, which cells without them lack."]}, "run_times": ["r²SCAN+rVV10 relaxation, perturbation theory with a field and Allen–Feldman sums in our DFT code (96 atoms): 363 s on 16 vCPUs (AMD EPYC)."]}